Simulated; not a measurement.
{"formula": "GeO2", "space_group": "P4_12_12", "property": "point defect", "of": {"defect": "F on O's site"}, "method": {"name": "r²SCAN supercell at one k-point, searched from several starting structures in PBEsol, corrected for its size, and set against HSE06's band edges", "program": "VASP 6.6.1, with our DFT code for the band edges and the permittivity, and pydefect 0.10.1 for the correction"}, "notes": ["Charges from +1 to −1 were calculated, in a supercell of 48 atoms whose images lie 10.0 Å apart. There, at one mean-value k-point, away from Γ, VASP relaxed eleven defect structures with PBEsol, and then, with r²SCAN, the best at each charge that the defect held. A relaxation stops, often at its first step in the second functional, once it is predicted to gain under 4 meV more in the first or 8 meV in the second, and that gain is counted. One that runs out of steps may have up to 50 meV left. The size correction (after Kumagai and Oba) uses a static permittivity of 4.7 to 5.7 by axis.", "The remaining notes are on the crystal's structure and ground state.", "The gap in r²SCAN is typically 20 to 30% too narrow, by our tests."], "caution": "Some of these results are doubtful; see the notes after them.", "structure": {"cell": {"a": 4.98, "c": 7.11}, "sites": [["Ge", "4a", 0.1742, 0.1742, 0], ["O", "8b", 0.1671, 0.7742, 0.4573]], "relaxed_in": "r²SCAN", "starting_structure": "a calculated one from the Materials Project"}, "values": {"host_band_gap_eV": 5.45, "stable_charges": [1, -1], "transition_levels": [{"charges": "+1/-1", "above_valence_band_eV": 3.86, "below_conduction_band_eV": 1.59}], "formation_energy_with_fermi_level_at_valence_band_top_eV": {"+1": -2.4, "0": 1.86, "-1": 5.31}, "formation_energy_with_fermi_level_in_mid_gap_eV": 0.33, "growth_for_these_energies": {"favours_the_defect": "most", "chemical_potentials_from_elements_at_0_K_eV": {"F": -3.28, "O": -2.62}, "in_equilibrium_with": ["elemental Ge", "solid Ge₅F₁₂ from the Materials Project"]}, "capture_of_a_carrier": {"charge_before": -1, "captures": "hole", "zero_phonon_line_eV": 3.46, "relaxation_energy_eV": 1.89, "mean_phonon_energy_meV": 36, "huang_rhys_factor": 53.1, "classical_barrier_to_nonradiative_capture_eV": 0.32, "emission_peak_if_radiative_eV": 1.56, "emission_width_at_300_K_eV": 0.79}}, "ground_state": {"method": "r²SCAN", "program": "our DFT code", "energy_above_hull_meV_per_atom": 72, "magnetic_order": "none"}, "notes_on_the_results": {"notes": ["Aligned by the mean electrostatic potential, HSE06's valence-band top lies 0.86 eV below r²SCAN's, and its conduction-band bottom 0.37 eV above r²SCAN's, whose gap is 4.21 eV with the supercell's settings. Unless it is said below, a deep level stays put while those edges move, so its depth changes by that edge's shift.", "The level (+1/−1) takes more than one electron at once (negative U), and there the charge 0 lies 0.40 eV higher.", "At a charge of +1, it has 2 Ge at 1.88 to 1.92 Å, where O had 2 Ge at 1.75 Å. At a charge of −1, it has 1 Ge at 1.84 Å, where O had 2 Ge at 1.75 Å (of which 1 Ge is now 2.88 Å away), and lies 1.4 Å off the site.", "At a charge of −1 the defect can capture a hole from the valence-band top, which frees 3.46 eV. The atoms then move, by 10.2 amu^½ Å in mass-weighted distance, and give 1.89 eV to phonons, so the emission peaks at 1.56 eV. Of that relaxation, 0.33 eV is the correction for the cell's size, mostly for the ions' polarisation beyond it. The motion and its forces are only those within the cell. By the forces that set off that motion, the phonons' mean energy is 36 meV, and so the Huang–Rhys factor is 53. That makes the band 0.61 eV wide at half its height in the cold, and 0.79 eV at 300 K. The two states' parabolas cross 0.32 eV up, which is the classical barrier to capture without light. Any error in HSE06's gap passes into these energies. This capture is at the level (0/−1), 3.46 eV above the valence-band top and 1.99 eV below the conduction-band bottom. That isn't among the levels above, since the state at a charge of 0 misses being stable by 0.40 eV where it comes nearest. In that state, with one unpaired electron and 44% of the atoms' spin on one Ge, it has 1 Ge at 1.77 Å, where O had 2 Ge at 1.75 Å (of which 1 Ge is now 2.41 Å away), and lies 0.7 Å off the site. Stiff modes rule the phonons' mean energy, so the Huang–Rhys factor is a lower bound. The hole is taken from its band's edge, though by this method it first traps itself in this crystal, by 0.70 eV, which would lower the zero-phonon line by as much. In our tests in GaN, this method's emission peaks were 0.15 to 0.9 eV too low.", "F₂ and O₂ are taken as no richer than at 1000 K and 1 bar, and all else is at 0 K. With the Fermi level less than 2.40 eV above the valence-band top, or less than 0.13 eV below the conduction-band bottom, its energy is below zero, so it would form until it had pushed the Fermi level back.", "Only the nearest neighbours are listed, so longer bonds may be left out. HSE06 often makes so wide a gap too narrow, by a few tenths of an eV or, in the widest, by over 2 eV, so levels may lie further from one edge or both than is given, and one just inside the true gap may be missed. The edges' error also passes into the formation energies of charged states, and of those with a shallow or localised carrier.", "The remaining notes are on the crystal's structure and ground state.", "The crystal lies 72 meV per atom above another structure of this formula, one from the Materials Project in space group P4_2/mnm."], "on_the_method": {"known_error": "Twenty donors' levels were 0.15 eV from measured ones on average, but the seven deeper than 0.1 eV were 0.4 off and the worst 1.4; formation energies were 0.5 eV off for Schottky and Frenkel pairs, nearly all in halides, and a like calculation of neutral oxygen vacancies was 0.8 eV off."}}, "run_times": {"this_property": ["Our DFT code, r²SCAN single point (12 atoms, 64 k-points): 4 s on 4 vCPUs (AMD EPYC 9R45).", "Our DFT code, HSE06 single point (12 atoms, 32 k-points): 11 s on 16 vCPUs (AMD EPYC).", "Our DFT code, r²SCAN single point with band energies (12 atoms, 108 k-points, bands at 4 k-points): 6 s on 4 vCPUs (Intel Xeon 6975P-C).", "Our DFT code, r²SCAN DFPT Γ-point phonons, permittivity and Born charges with their ground state (12 atoms, 64 k-points, further k-points of its own for the field's response): 24 s on 16 vCPUs (AMD EPYC).", "pydefect, finite-size charge corrections, 11 runs: 2 to 3 s each on 4 vCPUs, summing to 23 s.", "Its runs, timed or not, include those on the perfect crystal, and any on an element, but not those behind its hull of competing phases."]}}